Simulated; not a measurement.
{"formula": "LaPt2Sb2", "space_group": "P4/nmm", "property": "Mössbauer parameters", "of": {"nucleus": "121Sb"}, "method": {"name": "r²SCAN", "program": "dft", "known_error": "In our tests its isomer shifts missed 16 measured ones by 0.5 mm/s on average, and its quadrupole couplings missed 83 measured ones of various elements, three of them Sb's, by 10% in the median."}, "notes": ["The parameters are for atoms at rest. Velocities are for the γ ray of 37.13 keV. The coupling is eQVzz, for the ground level's tabulated quadrupole moment Q of −543 mb (Stone, IAEA, INDC(NDS)-0833, 2021). A site's number counts its element's sites in the structure's order.", "The isomer shift is against InSb, from the density at the nucleus by a straight line that is fitted to the measured shifts of 16 sites. In our tests that line put InSb itself at +0.47 mm/s, and not at zero. How well it ranks similar crystals hasn't been tested.", "Spin–orbit coupling is left out, which can move the gradients at and beside Pt and Sb. In our tests it moved some heavy elements' by next to nothing, and Bi's in Bi₂Se₃ by over half."], "caution": "The crystal's structure or ground state is in some doubt; see the notes after the results.", "values": {"sites": {"Sb1": {"isomer_shift_mm_per_s": -0.2, "quadrupole_coupling_mm_per_s": 5.6, "Vzz_1e21_V_per_m2": -12.8, "asymmetry": 0, "Vzz_axis": "along c"}, "Sb2": {"isomer_shift_mm_per_s": 1.95, "quadrupole_coupling_mm_per_s": 0.41, "Vzz_1e21_V_per_m2": -0.93, "asymmetry": 0, "Vzz_axis": "along c (towards a neighbouring Pt)"}}, "mean_isomer_shift_mm_per_s": 0.88}, "structure": {"origin_choice": 2, "cell": {"a": 4.72, "c": 10.341}, "sites": [["La", "2c", 0.25, 0.25, 0.2374], ["Pt", "2a", 0.75, 0.25, 0], ["Pt", "2c", 0.25, 0.25, 0.6221], ["Sb", "2b", 0.75, 0.25, 0.5], ["Sb", "2c", 0.25, 0.25, 0.8739]], "relaxed_in": "r²SCAN", "starting_structure": "a calculated one from the Alexandria database"}, "ground_state": {"method": "r²SCAN", "program": "dft", "energy_above_hull_meV_per_atom": 23, "magnetic_order": "none"}, "notes_on_the_results": {"notes": ["By Löwdin's projections, Sb1's valence shell holds 1.66 s and 3.39 p electrons, of which the p orbital along the axis of Vzz holds 1.24 electrons, and the two across it 1.07 each on average; Sb2's valence shell holds 1.56 s and 3.52 p electrons, of which the p orbital along the axis of Vzz holds 1.16 electrons, and the two across it 1.18 each on average. These counts move charge from anions to cations, so they compare only between sites with like neighbours, and to about 0.03 electron. In our tests an imbalance of under 0.2 electron followed the gradient poorly. In a few test crystals an s electron was worth about −19 mm/s of shift, and a p electron +1.", "The remaining notes are on the crystal's structure and ground state.", "Another structure of this formula, one built by analogy with a form of LaPt₂Ge₂, in space group P2_1/m, lies 15 meV per atom below the crystal."]}, "run_times": {"this_property": ["r²SCAN single point with electric field gradients (10 atoms, 1,690 k-points): 16 s on 16 vCPUs (AMD EPYC).", "r²SCAN single point with electric field gradients (10 atoms, 784 k-points): 31 s on 4 vCPUs (AMD EPYC).", "r²SCAN single point (10 atoms, 384 k-points): 28 s on 4 vCPUs (AMD EPYC).", "Together these used 8.2 vCPU-minutes."]}}